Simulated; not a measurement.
{"formula": "TlI3", "space_group": "Pnma", "property": "infrared spectrum", "method": {"name": "r²SCAN+rVV10, from the harmonic vibrations at Γ and the Born charges, with the response to a field in r²SCAN", "program": "dft", "known_error": "In our tests of r²SCAN on 200 measured infrared and Raman lines of 41 crystals, half of the frequencies were within 1.6% and nine in ten within 7%, soft ones worst, but no intensity was compared with a measurement."}, "notes": ["By symmetry, the optical modes are 8Ag + 4B1g + 8B2g + 4B3g, seen in Raman spectra alone; 7B1u + 3B2u + 7B3u, seen in infrared spectra alone; and 4Au, seen in neither.", "Only a few kinds of bond are examined in naming a mode's motion, so it may also stretch others.", "The lines are at their harmonic, transverse frequencies. Stability away from Γ wasn't calculated. Intensities are areas, averaged over directions and for a mole of the formula as it's written. A relative one has the largest as 100, and is null where symmetry forbids the line. Brackets give the direction of the field that is absorbed. Only the main shares of the kinetic energy are given.", "The values leave out spin–orbit coupling.", "The remaining notes are on the crystal's structure and ground state.", "The gap of a halide in r²SCAN+rVV10 is typically 25 to 35% too narrow, by our tests.", "With spin–orbit coupling a gap in r²SCAN+rVV10 is usually too narrow, so it needn't be nearer the real one than the gap without."], "structure": {"cell": {"a": 10.451, "b": 6.35, "c": 9.499}, "sites": [["Tl", "4c", 0.1682, 0.25, 0.0251], ["I", "4c", 0.1239, 0.25, 0.5421], ["I", "4c", 0.3497, 0.25, 0.3423], ["I", "4c", 0.4153, 0.25, 0.7633]], "relaxed_in": "r²SCAN+rVV10", "starting_structure": "a calculated one from the Materials Project"}, "values": {"infrared_active_lines": 17, "strongest_line_cm-1": 154, "its_intensity_km_per_mol": 66.0, "total_intensity_km_per_mol": 334, "highest_polar_longitudinal_frequency_cm-1": 163, "lines": [{"frequency_cm-1": 21, "symmetry": "Au", "relative_intensity": null, "raman_active": false, "kinetic_energy": "Tl 91%"}, {"frequency_cm-1": 21, "symmetry": "Ag", "relative_intensity": null, "raman_active": true, "kinetic_energy": "Tl 84%, I 16%"}, {"frequency_cm-1": 23, "symmetry": "B1g", "relative_intensity": null, "raman_active": true, "kinetic_energy": "Tl 83%, I 17%"}, {"frequency_cm-1": 23, "symmetry": "B3g", "relative_intensity": null, "raman_active": true, "kinetic_energy": "Tl 85%, I 15%"}, {"frequency_cm-1": 24, "symmetry": "B1u (∥ c)", "relative_intensity": 4, "raman_active": false, "kinetic_energy": "Tl 69%, I 31%"}, {"frequency_cm-1": 27, "symmetry": "B3u (∥ a)", "relative_intensity": 0, "raman_active": false, "kinetic_energy": "Tl 79%, I 21%"}, {"frequency_cm-1": 29, "symmetry": "Ag", "relative_intensity": null, "raman_active": true, "kinetic_energy": "Tl 89%"}, {"frequency_cm-1": 29, "symmetry": "B2g", "relative_intensity": null, "raman_active": true, "kinetic_energy": "Tl 89%"}, {"frequency_cm-1": 31, "symmetry": "B1u (∥ c)", "relative_intensity": 39, "raman_active": false, "kinetic_energy": "Tl 68%, I 32%"}, {"frequency_cm-1": 31, "symmetry": "B2u (∥ b)", "relative_intensity": 45, "raman_active": false, "kinetic_energy": "Tl 63%, I 37%"}, {"frequency_cm-1": 34, "symmetry": "B2g", "relative_intensity": null, "raman_active": true, "kinetic_energy": "Tl 62%, I 38%"}, {"frequency_cm-1": 35, "symmetry": "B3u (∥ a)", "relative_intensity": 75, "raman_active": false, "kinetic_energy": "Tl 74%, I 26%"}, {"frequency_cm-1": 39, "symmetry": "Au", "relative_intensity": null, "raman_active": false, "kinetic_energy": "I 100%"}, {"frequency_cm-1": 41, "symmetry": "B1g", "relative_intensity": null, "raman_active": true, "kinetic_energy": "I 86%", "motion": "turns I₃ groups"}, {"frequency_cm-1": 41, "symmetry": "B2g", "relative_intensity": null, "raman_active": true, "kinetic_energy": "I 63%, Tl 37%", "motion": "shifts I₃ groups"}, {"frequency_cm-1": 45, "symmetry": "Ag", "relative_intensity": null, "raman_active": true, "kinetic_energy": "I 94%", "motion": "shifts I₃ groups"}, {"frequency_cm-1": 50, "symmetry": "B3u (∥ a)", "relative_intensity": 23, "raman_active": false, "kinetic_energy": "I 99%", "motion": "shifts I₃ groups"}, {"frequency_cm-1": 50, "symmetry": "B1u (∥ c)", "relative_intensity": 26, "raman_active": false, "kinetic_energy": "I 77%, Tl 23%", "motion": "shifts I₃ groups"}, {"frequency_cm-1": 51, "symmetry": "B3g", "relative_intensity": null, "raman_active": true, "kinetic_energy": "I 87%", "motion": "shifts I₃ groups"}, {"frequency_cm-1": 51, "symmetry": "Ag", "relative_intensity": null, "raman_active": true, "kinetic_energy": "I 84%, Tl 16%", "motion": "turns I₃ groups"}, {"frequency_cm-1": 53, "symmetry": "B2g", "relative_intensity": null, "raman_active": true, "kinetic_energy": "I 91%", "motion": "shifts I₃ groups"}, {"frequency_cm-1": 55, "symmetry": "Au", "relative_intensity": null, "raman_active": false, "kinetic_energy": "I 92%", "motion": "shifts I₃ groups"}, {"frequency_cm-1": 56, "symmetry": "B3g", "relative_intensity": null, "raman_active": true, "kinetic_energy": "I 98%", "motion": "turns I₃ groups"}, {"frequency_cm-1": 58, "symmetry": "Ag", "relative_intensity": null, "raman_active": true, "kinetic_energy": "I 98%", "motion": "shifts I₃ groups"}, {"frequency_cm-1": 60, "symmetry": "B2u (∥ b)", "relative_intensity": 7, "raman_active": false, "kinetic_energy": "I 98%", "motion": "turns I₃ groups"}, {"frequency_cm-1": 63, "symmetry": "B1u (∥ c)", "relative_intensity": 3, "raman_active": false, "kinetic_energy": "I 97%", "motion": "turns I₃ groups"}, {"frequency_cm-1": 64, "symmetry": "B3u (∥ a)", "relative_intensity": 16, "raman_active": false, "kinetic_energy": "I 94%", "motion": "turns I₃ groups"}, {"frequency_cm-1": 65, "symmetry": "B1g", "relative_intensity": null, "raman_active": true, "kinetic_energy": "I 97%", "motion": "shifts I₃ groups"}, {"frequency_cm-1": 67, "symmetry": "B2g", "relative_intensity": null, "raman_active": true, "kinetic_energy": "I 99%", "motion": "turns I₃ groups"}, {"frequency_cm-1": 75, "symmetry": "B3u (∥ a)", "relative_intensity": 2, "raman_active": false, "kinetic_energy": "I 97%", "motion": "bends I₃ groups"}, {"frequency_cm-1": 76, "symmetry": "Ag", "relative_intensity": null, "raman_active": true, "kinetic_energy": "I 97%", "motion": "bends I₃ groups"}, {"frequency_cm-1": 77, "symmetry": "B1g", "relative_intensity": null, "raman_active": true, "kinetic_energy": "I 100%", "motion": "bends I₃ groups"}, {"frequency_cm-1": 78, "symmetry": "Au", "relative_intensity": null, "raman_active": false, "kinetic_energy": "I 99%", "motion": "bends I₃ groups"}, {"frequency_cm-1": 78, "symmetry": "B3g", "relative_intensity": null, "raman_active": true, "kinetic_energy": "I 100%", "motion": "bends I₃ groups"}, {"frequency_cm-1": 78, "symmetry": "B2g", "relative_intensity": null, "raman_active": true, "kinetic_energy": "I 99%", "motion": "bends I₃ groups"}, {"frequency_cm-1": 80, "symmetry": "B2u (∥ b)", "relative_intensity": 0, "raman_active": false, "kinetic_energy": "I 100%", "motion": "bends I₃ groups"}, {"frequency_cm-1": 80, "symmetry": "B1u (∥ c)", "relative_intensity": 0, "raman_active": false, "kinetic_energy": "I 99%", "motion": "bends I₃ groups"}, {"frequency_cm-1": 102, "symmetry": "Ag", "relative_intensity": null, "raman_active": true, "kinetic_energy": "I 100%", "motion": "stretches I–I"}, {"frequency_cm-1": 106, "symmetry": "B1u (∥ c)", "relative_intensity": 46, "raman_active": false, "kinetic_energy": "I 100%", "motion": "stretches I–I"}, {"frequency_cm-1": 107, "symmetry": "B2g", "relative_intensity": null, "raman_active": true, "kinetic_energy": "I 100%", "motion": "stretches I–I"}, {"frequency_cm-1": 108, "symmetry": "B3u (∥ a)", "relative_intensity": 50, "raman_active": false, "kinetic_energy": "I 99%", "motion": "stretches I–I"}, {"frequency_cm-1": 145, "symmetry": "Ag", "relative_intensity": null, "raman_active": true, "kinetic_energy": "I 100%", "motion": "stretches I–I antisymmetrically"}, {"frequency_cm-1": 148, "symmetry": "B1u (∥ c)", "relative_intensity": 69, "raman_active": false, "kinetic_energy": "I 100%", "motion": "stretches I–I antisymmetrically"}, {"frequency_cm-1": 150, "symmetry": "B2g", "relative_intensity": null, "raman_active": true, "kinetic_energy": "I 99%", "motion": "stretches I–I antisymmetrically"}, {"frequency_cm-1": 154, "symmetry": "B3u (∥ a)", "relative_intensity": 100, "raman_active": false, "kinetic_energy": "I 99%", "motion": "stretches I–I antisymmetrically"}]}, "ground_state": {"method": "r²SCAN+rVV10", "program": "dft", "energy_above_hull_meV_per_atom": 0, "magnetic_order": "none"}, "notes_on_the_results": {"notes": ["The Born charges, as means over directions and each element's atoms, are 2.12 for Tl and −0.71 for I. A line's dipole needn't follow from the mean Born charges, since their principal values run from −3.05 to 4.05 for I."]}, "run_times": {"this_property": ["r²SCAN+rVV10 finite-difference Γ-point phonons with their ground state (16 atoms, 24 k-points): 99 s on 16 vCPUs (AMD EPYC).", "r²SCAN DFPT permittivity and Born charges with their ground state (16 atoms, 24 k-points, further k-points of its own for the field's response): 20 s on 16 vCPUs (AMD EPYC).", "Together these used 32 vCPU-minutes."]}}